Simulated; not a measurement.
{"formula": "FePt4", "space_group": "R-3m", "property": "magnetic moments under pressure", "method": {"name": "r²SCAN, from cells of slightly less and more volume with the shape and atoms relaxed, at 0 K", "program": "dft", "known_error": "In our tests of r²SCAN on three strongly magnetic metals, the net moment's fall with pressure was within 12% of the measured one in two of them, but three times too small in YFe₂, and in 29 crystals whose d ln m/d ln V was 1 or more, another meta-GGA found no magnetic order in half, and typically differed by a factor of two in the rest."}, "notes": ["The values leave out spin–orbit coupling.", "The remaining notes are on the crystal's structure and ground state.", "Another structure of this formula, one from Alexandria in space group I4/m, lies 47 meV per atom below the crystal.", "r²SCAN puts the magnetic metals Cr, Fe and Co too low in energy beside many of their compounds, so one that has been made can seem unstable, most of all where that element is among its competing phases.", "r²SCAN can give a metal moments that are too large, or that the real one lacks, and can choose the wrong order."], "values": {"log_moment_slope_with_log_volume": 0.69, "hydrostatic_bulk_modulus_GPa": 246}, "structure": {"cell": {"a": 2.754, "c": 33.817}, "sites": [["Fe", "3a", 0, 0, 0], ["Pt", "6c", 0, 0, 0.2014], ["Pt", "6c", 0, 0, 0.3948]], "relaxed_in": "r²SCAN", "starting_structure": "a guess, made by putting other elements into another crystal's structure, and relaxing or resizing it with learned potentials"}, "ground_state": {"method": "r²SCAN", "program": "dft", "energy_above_hull_meV_per_atom": 112, "magnetic_order": "ferromagnetic"}, "notes_on_the_results": {"notes": ["With 2% less and more volume (steps of 0.02 in ln V), and the shape and atoms relaxed, in the same magnetic order, the pressure changes by +5.18 and −4.65 GPa, which is a bulk modulus of 246 GPa. Each 1% of volume changes a by 0.32% and c by 0.36%.", "The integral of the spin density's size, which is 0.87 μB per atom, changes by −1.35% when squeezed and by +1.41% when stretched, so d ln m/d ln V is 0.69. The net moment changes by −0.054 and +0.057 μB per formula unit."]}, "run_times": {"this_property": ["r²SCAN relaxation in a fixed cell, 5 runs (5 atoms, 1,568 k-points, spin-polarised): from 18 s (1 step) to 35 s (3 steps) on 16 vCPUs (Intel Xeon), summing to 2.3 min."]}}